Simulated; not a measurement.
{"material": "amorphous SiO₂/largely crystalline HfO₂ with an oxide layer of 75% Al and 25% Li", "family": "dipole layers between amorphous silica and largely crystalline hafnia", "design": {"dopant": "Al", "codopant": "Li", "share": 25}, "added_cations_1e14_per_cm2": {"Al": 5.44, "Li": 1.81}, "method": "Learned potentials made this structure. NEP89 quenched the two films, and PET-MAD relaxed them, and then, with every mass set to 25 u, melted the middle of the stack at 5000 K, held it at 3200 K for 4.5 ps, cooled it to 1400 K in 9 ps and then to 100 K, and relaxed it. r²SCAN at 500 eV (PAW, Γ point, dipole correction) then relaxed it for up to 12 steps, towards 0.12 eV/Å. Atoms tagged 0 stayed where the potentials put them, and those tagged 2 moved as one body. The undoped stacks' and crystalline oxides' values were calculated beforehand in the DFT code, with the same PAW files. A threshold shift is the vacuum step of a blank, which is the same stack with a layer of HfO₂, less this stack's.", "check_against_measurements": "This method missed its check: for six elements, differences between mean shifts were 0.32 V off, where 0.25 was allowed and predicting no change gives 0.44. That supports a large change's direction, and not its size. The other quantities are unchecked. Measured with Al alone, in other stacks: +40 mV for each 10¹⁴/cm² (Suarez-Segovia et al., IEEE Electron Device Letters), and +0.12 V for 0.56 nm of its oxide (Zheng et al., IEEE Transactions on Electron Devices, 2022). No measured shift was compared for Li.", "limits": "There is no silicon channel, gate metal or fixed charge, and the layer was put at the interface by hand. The potentials have no explicit long-range electrostatics. PET-MAD's energies favour large dipoles more than r²SCAN's do, so it probably exaggerates differences between layers. The slab's free faces can set its gap. The melt's height is fixed by an assumed volume for each oxide, which the added thickness mostly repeats.", "note": "This is one small glass. Its step scatters from glass to glass by 0.6 to 1.2 V, depending on the layer, so only the mean of many is a prediction. A state's shares are as the DFT code divides it among the atoms, and another division would give other shares.", "zero_of_the_shifts": "The blank only adds HfO₂ to HfO₂, which should shift nothing, yet its vacuum step lies 0.26 ± 0.05 V from that of the stack with no layer, for an unknown cause. So the zero of these shifts is unsure by about that much, and those from the blank were mostly more negative than the measured ones.", "threshold_shift_of_all_cells_V": {"mean": -0.305, "standard_error": 0.081, "cells": 128, "mean_from_the_stack_with_no_layer": -0.041}, "r2SCAN": {"vacuum_step_hafnia_less_silica_eV": -0.78, "slab_gap_eV": 4.514, "highest_filled_state_shares": {"O": 0.95, "Si": 0.01, "Hf": 0.03, "Al": 0.01, "Li": 0.01}, "lowest_empty_state_shares": {"O": 0.4, "Si": 0.0, "Hf": 0.59, "Al": 0.01, "Li": 0.0}, "threshold_shift_V": -0.86, "largest_force_left_eV_per_angstrom": 0.106, "dopants": {"Al": {"effective_coordination_number": 4.03, "oxygen_bond_angstrom": 1.786, "share_of_its_oxygens_on_Si": 0.21, "share_of_its_oxygens_on_Hf": 0.68}, "Li": {"effective_coordination_number": 3.39, "oxygen_bond_angstrom": 2.03, "share_of_its_oxygens_on_Si": 0.75, "share_of_its_oxygens_on_Hf": 0.5}}, "Si_O_Si_bridges": 45, "oxygens_on_one_Si": 6, "O_O_bonds": 0}, "HSE06_on_that_structure": {"vacuum_step_hafnia_less_silica_eV": -0.865, "slab_gap_eV": 5.618}, "structure_from_the_learned_potentials": {"cell_angstrom": [10.5, 10.5, 28.0], "elements": "O O Si O Si O Si O O O O Si O Si O O Si O O O O O O Si O O O O Si O O O Si Si Si O O Si O O Si O Si O O Si Si O O Si O Si Si O Si Si O O O O O O O O O O O Si O O Si Si O O Hf Hf O O O Hf Hf O O O O Hf Hf O Hf O Hf Hf O O O O O O O Hf Hf O O O O O O O O O Hf Hf O O O Hf Hf O O Hf O Hf O O O O Hf O Hf Hf O Hf Hf O O O O O Hf O Hf O O O O O Al Al O O O Li O Al Li Al O Al Al O O O", "tags": "000011001110110101010000001100001000010110110011101011110100011001001010111221221112122122212111212211112111122112121222212221112221122212121221111111111111111111", "positions_angstrom": [[2.664, 7.051, 7.335], [5.564, 3.476, 7.807], [6.219, 0.589, 6.836], [2.446, 10.055, 8.746], [4.31, 4.294, 11.722], [7.124, 10.098, 10.218], [6.163, 3.412, 6.306], [1.375, 8.033, 5.302], [7.731, 9.342, 12.756], [6.804, 6.698, 9.908], [10.08, 8.03, 11.997], [8.824, 4.387, 7.124], [5.197, 5.656, 11.624], [6.167, 1.997, 12.035], [7.292, 1.156, 7.948], [0.781, 5.779, 11.339], [5.41, 6.345, 5.813], [4.142, 7.089, 9.688], [6.736, 7.254, 5.503], [0.175, 10.31, 9.833], [0.376, 8.959, 7.554], [8.032, 5.595, 7.804], [9.531, 3.603, 8.364], [0.558, 3.048, 8.386], [3.46, 4.846, 8.385], [6.916, 9.828, 6.102], [7.409, 2.338, 13.029], [6.478, 2.096, 10.436], [0.179, 8.973, 5.955], [4.008, 6.889, 5.118], [3.392, 2.081, 8.407], [5.607, 4.732, 5.489], [1.325, 4.964, 12.642], [7.649, 8.38, 6.294], [3.836, 6.4, 8.262], [9.908, 4.815, 5.983], [5.872, 1.86, 5.839], [10.433, 1.264, 10.452], [5.21, 6.528, 7.411], [1.207, 7.941, 9.873], [0.893, 1.979, 13.232], [7.77, 8.082, 7.904], [5.424, 6.96, 10.689], [9.39, 6.811, 9.721], [9.162, 8.438, 5.656], [3.307, 0.58, 7.784], [8.026, 6.812, 8.868], [2.428, 1.528, 13.503], [0.707, 3.48, 12.665], [0.934, 4.253, 5.878], [2.949, 4.767, 12.463], [4.21, 3.451, 8.67], [7.455, 1.081, 9.589], [5.653, 0.423, 12.232], [1.054, 9.278, 8.98], [6.574, 9.621, 11.693], [0.987, 2.714, 5.256], [4.242, 3.58, 10.282], [1.383, 4.032, 7.407], [1.86, 5.415, 5.245], [4.829, 0.07, 7.532], [0.844, 2.54, 9.908], [8.903, 1.57, 10.07], [2.594, 0.757, 6.329], [7.766, 3.491, 6.324], [0.151, 1.097, 12.043], [0.278, 0.039, 5.449], [2.464, 6.873, 5.715], [5.56, 8.35, 11.529], [0.528, 1.597, 7.638], [0.092, 7.154, 10.784], [1.073, 1.298, 6.108], [4.873, 3.402, 19.224], [2.687, 5.768, 16.867], [9.235, 5.2, 18.601], [2.459, 8.724, 22.461], [0.989, 8.727, 21.067], [2.429, 8.638, 16.827], [8.96, 8.735, 20.86], [2.461, 1.722, 22.46], [9.087, 8.711, 18.693], [9.774, 0.021, 19.263], [0.851, 5.636, 14.04], [1.313, 10.475, 22.881], [1.932, 1.177, 16.492], [2.46, 5.22, 22.458], [10.377, 3.473, 21.345], [2.402, 3.533, 18.663], [7.714, 5.225, 22.445], [3.758, 6.972, 22.831], [5.123, 6.974, 21.355], [3.217, 1.749, 18.821], [3.757, 10.473, 22.836], [7.871, 3.824, 18.066], [2.378, 7.065, 19.014], [3.868, 7.282, 14.839], [8.96, 1.724, 20.863], [8.426, 4.596, 14.82], [0.992, 5.222, 21.062], [5.121, 10.474, 21.358], [3.533, 5.182, 18.684], [8.809, 6.988, 14.29], [4.863, 10.397, 19.308], [5.187, 5.111, 17.29], [3.706, 8.728, 20.875], [3.594, 3.628, 15.229], [10.317, 6.982, 19.135], [7.236, 9.238, 17.994], [4.904, 7.045, 19.17], [6.235, 8.725, 21.062], [5.124, 3.473, 21.355], [4.304, 5.459, 15.439], [10.118, 3.459, 19.213], [6.238, 1.722, 21.068], [9.39, 1.208, 16.921], [10.379, 6.974, 21.344], [3.38, 8.906, 18.795], [9.01, 6.977, 22.813], [6.567, 10.472, 22.88], [7.712, 8.725, 22.446], [8.963, 5.226, 20.86], [6.24, 7.414, 17.715], [1.313, 3.474, 22.882], [9.009, 10.477, 22.823], [3.709, 1.721, 20.874], [2.272, 0.003, 18.998], [0.193, 0.188, 15.967], [3.998, 10.275, 14.791], [7.715, 1.723, 22.451], [10.375, 10.477, 21.348], [3.758, 3.47, 22.831], [3.423, 1.658, 15.365], [8.922, 1.835, 18.692], [6.238, 5.225, 21.061], [6.568, 3.478, 22.876], [1.316, 6.971, 22.876], [6.434, 6.966, 15.843], [9.008, 3.476, 22.816], [1.205, 7.117, 17.397], [3.709, 5.22, 20.874], [6.072, 3.122, 17.532], [0.991, 1.725, 21.066], [6.569, 6.976, 22.874], [7.902, 6.778, 18.536], [4.586, 1.457, 17.257], [5.022, 3.048, 12.534], [7.33, 6.09, 14.677], [9.179, 8.508, 13.386], [4.895, 9.058, 17.161], [6.028, 4.998, 14.193], [6.973, 1.397, 18.287], [8.992, 0.816, 13.539], [10.182, 5.742, 16.749], [9.886, 5.619, 14.966], [3.758, 0.109, 12.954], [5.893, 0.024, 17.894], [9.885, 9.674, 14.454], [7.071, 3.498, 14.343], [3.808, 8.794, 15.676], [10.488, 1.705, 14.524], [6.341, 2.672, 15.654], [10.328, 8.776, 17.134]]}, "structure_after_r2SCAN": {"cell_angstrom": [10.5, 10.5, 28.0], "elements": "O O Si O Si O Si O O O O Si O Si O O Si O O O O O O Si O O O O Si O O O Si Si Si O O Si O O Si O Si O O Si Si O O Si O Si Si O Si Si O O O O O O O O O O O Si O O Si Si O O Hf Hf O O O Hf Hf O O O O Hf Hf O Hf O Hf Hf O O O O O O O Hf Hf O O O O O O O O O Hf Hf O O O Hf Hf O O Hf O Hf O O O O Hf O Hf Hf O Hf Hf O O O O O Hf O Hf O O O O O Al Al O O O Li O Al Li Al O Al Al O O O", "tags": "000011001110110101010000001100001000010110110011101011110100011001001010111221221112122122212111212211112111122112121222212221112221122212121221111111111111111111", "positions_angstrom": [[2.664, 7.051, 7.335], [5.564, 3.476, 7.807], [6.219, 0.589, 6.836], [2.446, 10.055, 8.746], [4.295, 4.308, 11.703], [7.129, 10.098, 10.197], [6.163, 3.412, 6.306], [1.375, 8.033, 5.302], [7.792, 9.406, 12.724], [6.83, 6.703, 9.906], [10.106, 7.997, 11.97], [8.824, 4.387, 7.124], [5.204, 5.645, 11.553], [6.163, 1.994, 11.996], [7.292, 1.156, 7.948], [0.794, 5.747, 11.252], [5.41, 6.345, 5.813], [4.16, 7.123, 9.669], [6.736, 7.254, 5.503], [0.146, 10.305, 9.799], [0.376, 8.959, 7.554], [8.032, 5.595, 7.804], [9.531, 3.603, 8.364], [0.558, 3.048, 8.386], [3.46, 4.846, 8.385], [6.916, 9.828, 6.102], [7.387, 2.366, 12.988], [6.456, 2.097, 10.396], [0.179, 8.973, 5.955], [4.008, 6.889, 5.118], [3.392, 2.081, 8.407], [5.607, 4.732, 5.489], [1.302, 4.951, 12.578], [7.649, 8.38, 6.294], [3.836, 6.4, 8.262], [9.908, 4.815, 5.983], [5.872, 1.86, 5.839], [10.427, 1.258, 10.432], [5.21, 6.528, 7.411], [1.232, 7.946, 9.86], [0.974, 1.96, 13.152], [7.77, 8.082, 7.904], [5.444, 6.972, 10.668], [9.418, 6.815, 9.678], [9.162, 8.438, 5.656], [3.307, 0.58, 7.784], [8.041, 6.813, 8.86], [2.527, 1.554, 13.322], [0.739, 3.451, 12.575], [0.934, 4.253, 5.878], [2.948, 4.828, 12.441], [4.21, 3.451, 8.67], [7.456, 1.081, 9.58], [5.66, 0.423, 12.201], [1.054, 9.28, 8.975], [6.605, 9.634, 11.685], [0.987, 2.714, 5.256], [4.206, 3.559, 10.283], [1.383, 4.032, 7.407], [1.86, 5.415, 5.245], [4.829, 0.07, 7.532], [0.848, 2.529, 9.897], [8.895, 1.582, 10.076], [2.594, 0.757, 6.329], [7.766, 3.491, 6.324], [0.173, 1.067, 12.011], [0.278, 0.039, 5.449], [2.464, 6.873, 5.715], [5.614, 8.341, 11.536], [0.528, 1.597, 7.638], [0.114, 7.14, 10.747], [1.073, 1.298, 6.108], [4.718, 3.487, 19.009], [2.528, 5.899, 16.692], [9.036, 5.252, 18.423], [2.229, 8.781, 22.268], [0.758, 8.784, 20.875], [2.122, 8.822, 16.536], [8.729, 8.792, 20.668], [2.231, 1.779, 22.268], [8.842, 8.743, 18.53], [9.539, 0.046, 19.098], [0.727, 5.615, 13.938], [1.083, 10.532, 22.689], [2.063, 1.301, 16.415], [2.23, 5.277, 22.266], [10.146, 3.53, 21.153], [2.249, 3.6, 18.451], [7.483, 5.282, 22.252], [3.528, 7.03, 22.638], [4.893, 7.031, 21.163], [3.007, 1.779, 18.546], [3.526, 10.53, 22.643], [7.724, 3.877, 17.774], [2.149, 7.175, 18.804], [3.658, 7.364, 14.64], [8.73, 1.781, 20.67], [8.23, 4.621, 14.709], [0.761, 5.28, 20.87], [4.89, 10.531, 21.165], [3.356, 5.252, 18.489], [8.716, 6.996, 14.182], [4.651, 10.464, 19.116], [5.019, 5.198, 17.074], [3.475, 8.785, 20.682], [3.324, 3.746, 15.031], [10.101, 7.028, 18.954], [7.006, 9.272, 17.821], [4.683, 7.073, 18.997], [6.005, 8.782, 20.869], [4.894, 3.53, 21.162], [4.075, 5.54, 15.243], [9.921, 3.524, 19.032], [6.007, 1.779, 20.876], [9.51, 1.228, 16.796], [10.148, 7.031, 21.151], [3.164, 8.975, 18.628], [8.78, 7.034, 22.621], [6.337, 10.529, 22.687], [7.482, 8.782, 22.254], [8.733, 5.283, 20.668], [6.021, 7.439, 17.522], [1.083, 3.531, 22.689], [8.778, 10.534, 22.631], [3.479, 1.778, 20.682], [2.034, 0.051, 18.811], [0.345, 0.134, 15.929], [3.968, 10.336, 14.666], [7.484, 1.78, 22.258], [10.145, 10.534, 21.155], [3.527, 3.527, 22.638], [3.534, 1.782, 15.193], [8.803, 1.868, 18.472], [6.007, 5.282, 20.868], [6.338, 3.535, 22.684], [1.085, 7.028, 22.684], [6.304, 7.123, 15.642], [8.778, 3.533, 22.624], [0.981, 7.202, 17.202], [3.479, 5.277, 20.682], [5.911, 3.183, 17.368], [0.761, 1.782, 20.873], [6.339, 7.033, 22.682], [7.68, 6.815, 18.353], [4.523, 1.497, 17.118], [5.03, 3.065, 12.516], [7.188, 6.161, 14.548], [9.214, 8.515, 13.349], [4.64, 9.064, 17.022], [5.863, 5.088, 14.082], [6.865, 1.436, 18.046], [9.103, 0.799, 13.53], [10.023, 5.769, 16.596], [9.733, 5.589, 14.828], [3.726, 0.089, 12.853], [5.72, 0.078, 17.728], [10.01, 9.638, 14.398], [6.844, 3.558, 14.207], [3.62, 8.863, 15.496], [10.64, 1.654, 14.476], [5.932, 2.714, 15.42], [10.116, 8.817, 17.015]]}, "run_times": ["melt and quench of 2 cells with the learned potential PET-MAD, 64 runs (162 atoms): 2,732 to 5,122 s each on 4 vCPUs (AMD EPYC, Intel Xeon).", "r²SCAN relaxation, 128 runs (162 atoms): 128 to 1,038 s each on 16 vCPUs (AMD EPYC, Intel Xeon).", "HSE06 single point, 4 runs (162 atoms): 562 to 957 s each on 16 vCPUs (AMD EPYC, Intel Xeon)."]}